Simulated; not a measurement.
{"formula": "Sc3Ti4", "space_group": "P6_3/m", "property": "relaxed structure and formation energy", "method": {"name": "r²SCAN", "program": "dft", "known_error": "On alloys and other crystals with few anions or none in our tests, it missed measured formation enthalpies by 0.05 eV per atom and volumes by 1.5% on average. Its competing phases and elements may have used any of our builds. Put on one zero, their energies agreed within 0.13 meV per atom in nine of ten, but about one magnetic run in fifty ended in another state."}, "notes": ["A learned potential took the relaxation's first steps, and DFT finished it. No distortion of lower symmetry was looked for, except any that an order of spins or orbitals brings, so the crystal may be unstable against one.", "The hull is built from a list of measured and predicted phases of these elements, in the same method. Most of those were relaxed by a learned potential and then loosely by DFT, which in a few left the potential's cell as it was.", "In our tests the cohesive energies of 22 transition metals missed by 0.4 eV per atom on average, and a compound carries its elements' errors in proportion.", "The states at the Fermi level are averaged over about 0.1 eV.", "A label such as Ti1 counts that element's sites, in the structure's order.", "The formation energy is relative to hcp Sc (ferromagnetic in r²SCAN, unlike the real metal; the moments lower that metal by about 40 meV per Sc atom) and ω-Ti (lower in r²SCAN than its usual form).", "Our list of phases has no other structure of this formula, so none was compared.", "r²SCAN can give a metal moments that are too large, or that the real one lacks, and can choose the wrong order."], "caution": "Some of these results are doubtful; see the notes after them.", "structure": {"cell": {"a": 8.235, "c": 4.859}, "sites": [["Sc", "6h", 0.4603, 0.0907, 0.25], ["Ti", "2c", "1/3", "2/3", 0.25], ["Ti", "6h", 0.0458, 0.8232, 0.25]], "relaxed_in": "r²SCAN", "before_relaxation": {"source": "a calculated one from the Open Quantum Materials Database", "space_group": "P6_3/m", "cell": {"a": 8.117, "c": 4.79}, "sites": [["Sc", "6h", 0.4614, 0.0924, 0.25], ["Ti", "2c", "1/3", "2/3", 0.25], ["Ti", "6h", 0.0477, 0.8241, 0.25]]}}, "values": {"formation_energy_eV_per_atom": 0.084, "energy_above_hull_meV_per_atom": 84, "cohesive_energy_eV_per_atom": 4.32, "band_gap_eV": 0.0, "states_at_fermi_level_per_eV_per_atom": 0.93, "unenhanced_sommerfeld_coefficient_mJ_per_K2_per_mol_of_atoms": 2.18, "density_g_per_cm3": 3.8, "volume_Å3_per_atom": 20.38, "magnetic_order": "antiferromagnetic", "kind_of_order_is_decided_in_this_method": true, "net_moment_μB_per_formula_unit": 0.0, "dimensions_of_bonding": 3, "is_polar": false, "nearest_neighbours_Å": {"Ti–Ti": 2.9, "Sc–Ti": 3.0}, "neighbours": {"Sc": "8 Ti at 3.00 to 3.32 Å and 4 Sc (2 at 3.09 and 2 at 3.23 Å) [anticuboctahedron]", "Ti1": "9 Sc (6 at 3.06 and 3 at 3.10 Å) and 3 Ti at 3.21 Å [anticuboctahedron]", "Ti2": "7 Ti (2 at 2.90, 4 at 2.95 and 1 at 3.21 Å) and 5 Sc at 3.00 to 3.32 Å [anticuboctahedron]"}, "lowest_mixture_of_other_formulas": [{"formula": "Ti", "share_of_atoms": 0.571}, {"formula": "Sc", "share_of_atoms": 0.429}], "energy_above_that_mixture_meV_per_atom": 84}, "notes_on_the_results": {"notes": ["In its magnetic order, a distortion strains the crystal by up to 0.5% and shifts atoms by up to 0.02 Å, which is averaged out in the structure that is given."]}, "run_times": {"relaxation_and_ground_state": ["The learned potential PET-MAD, first guess at the structure, which DFT may not use (14 atoms): 18 s on 4 vCPUs (AMD EPYC).", "r²SCAN single point (14 atoms, 45 k-points, spin-polarised): 73 s on 4 vCPUs (Intel Xeon).", "r²SCAN relaxation, 3 runs (spin-polarised): from 21 s (14 atoms, 200 k-points, 6 steps) to 89 s (28 atoms, 72 k-points, 5 steps) on 16 vCPUs, summing to 2.5 min.", "r²SCAN single point (14 atoms, 200 k-points, light settings): 25 s on 4 vCPUs (Intel Xeon).", "r²SCAN single point, 10 runs (spin-polarised): from 10 s (14 atoms, 200 k-points, light settings) to 2.3 min (28 atoms, 180 k-points) on 16 vCPUs, summing to 7.2 min.", "r²SCAN single point with band energies (28 atoms, 180 k-points, bands at 129 k-points, spin-polarised): 1.9 min on 16 vCPUs (AMD EPYC).", "Together these used 3.2 vCPU-hours."]}}